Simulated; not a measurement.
{"formula": "K3Np2ZrS6", "space_group": "C2/m", "property": "band gap", "method": {"name": "HSE06, without phonons or spin–orbit coupling", "program": "dft", "known_error": "We have no test on such magnets, and in our tests on four magnetic dioxides of actinides HSE06 missed the measured gap by 0.3 eV on average."}, "notes": ["Whether the gap is direct is judged in the zone of the magnetic cell, which is twice as large as the crystal's primitive cell and folds its bands.", "HSE06 with spin–orbit coupling isn't set up here for magnets.", "Spin–orbit coupling, which is left out, splits a partly filled f shell, and may change this gap markedly.", "The remaining notes are on the crystal's structure and ground state.", "A partly filled 5f shell has several states in r²SCAN, and a calculation can end in one that is up to 0.1 eV per atom above the lowest, with another gap and another ranking of the magnetic orders. In our tests, r²SCAN's volumes for metals with moments on uranium, plutonium or americium ran from 6% too small to 15% too large.", "The ground state's moments on neptunium are the spins alone, without the orbital moments that spin–orbit coupling brings. The real moments on neptunium, and their order, may be quite different, and in many such metals they vanish.", "DFT can miss strong correlation in the 5f bands of neptunium, so the real states at the Fermi level may be quite different.", "r²SCAN+rVV10 can give a metal moments that are too large, or that the real one lacks, and can choose the wrong order."], "caution": "The crystal's structure or ground state is in some doubt; see the notes after the results.", "structure": {"cell": {"a": 6.97, "b": 11.973, "c": 7.646, "beta": 107.29}, "sites": [["K", "2a", 0, 0, 0], ["K", "4g", 0, 0.331, 0], ["Np", "4h", 0, 0.1697, 0.5], ["Zr", "2d", 0, 0.5, 0.5], ["S", "4i", 0.255, 0, 0.7042], ["S", "8j", 0.2291, 0.342, 0.707]], "relaxed_in": "r²SCAN+rVV10", "starting_structure": "a calculated one from the Alexandria database"}, "values": {"band_gap_eV": 0.17, "gap_type": "indirect", "least_direct_gap_eV": 0.34, "band_gap_with_spin_orbit_eV": null}, "ground_state": {"method": "r²SCAN+rVV10", "program": "dft", "energy_above_hull_meV_per_atom": 23, "band_gap_eV": 0.0, "band_gap_with_spin_orbit_eV": 0.0, "magnetic_order": "antiferromagnetic", "kind_of_order_is_decided_in_this_method": false}, "notes_on_the_results": {"notes": ["The remaining notes are on the crystal's structure and ground state.", "The magnetic order is undecided, since the lowest states are too close to rank with confidence."]}, "run_times": {"this_property": ["HSE06 single point with band energies, 3 runs (24 atoms, 30 k-points, spin-polarised): from 68 min (bands at 7 k-points) to 2.5 h (bands at 5 k-points) on 32 vCPUs, summing to 6.0 h.", "PBEsol+U single point, 2 runs (24 atoms, 9 k-points, spin-polarised): 29 to 84 s each on 4 vCPUs (Intel Xeon).", "PBEsol+U single point (24 atoms, 9 k-points, spin-polarised): 86 s on 16 vCPUs (Intel Xeon).", "PBEsol+U search for the lowest filling of the orbitals (24 atoms, 9 k-points, spin-polarised, light settings): 54 s on 4 vCPUs (Intel Xeon).", "Together these used 193 vCPU-hours."]}}